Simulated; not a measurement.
{"formula": "LaLu3S6", "space_group": "P2_1/m", "property": "band gap under pressure", "method": {"name": "r²SCAN, from cells of slightly less and more volume with the shape and atoms relaxed, at 0 K", "program": "dft", "known_error": "In our tests of r²SCAN on nine mostly stiff crystals without moments, the gap's dE/d ln V was on average 1.0 eV from the measured one and its dE/dP 7 meV per GPa, though a soft crystal's error per GPa can be many times that."}, "notes": ["The remaining notes are on the crystal's structure and ground state.", "The gap in r²SCAN is typically 20 to 30% too narrow, by our tests."], "values": {"gap_slope_with_pressure_meV_per_GPa": -39.3, "gap_slope_with_log_volume_eV": 3.08, "least_direct_gap_slope_with_log_volume_eV": 3.08, "hydrostatic_bulk_modulus_GPa": 78.5}, "structure": {"cell": {"a": 10.967, "b": 3.946, "c": 11.205, "beta": 109.06}, "sites": [["La", "2e", 0.0523, 0.25, 0.1974], ["Lu", "2e", 0.1614, 0.25, 0.589], ["Lu", "2e", 0.4468, 0.25, 0.3343], ["Lu", "2e", 0.6783, 0.25, 0.0002], ["S", "2e", 0.1234, 0.25, 0.9639], ["S", "2e", 0.3915, 0.25, 0.5555], ["S", "2e", 0.4778, 0.25, 0.1114], ["S", "2e", 0.7267, 0.25, 0.7684], ["S", "2e", 0.7994, 0.25, 0.2513], ["S", "2e", 0.9183, 0.25, 0.5893]], "relaxed_in": "r²SCAN", "starting_structure": "a calculated one from the Materials Project"}, "ground_state": {"method": "r²SCAN", "program": "dft", "energy_above_hull_meV_per_atom": 0, "band_gap_eV": 1.31, "magnetic_order": "none"}, "notes_on_the_results": {"notes": ["With 2% less and more volume (steps of 0.02 in ln V), and the shape and atoms relaxed, the pressure changes by +1.64 and −1.50 GPa, which is a bulk modulus of 78.5 GPa. Each 1% of volume changes a by 0.38%, b by 0.35% and c by 0.27%, and the angles too.", "The r²SCAN gap changes by −64 meV when squeezed and by +60 meV when stretched, so dE/d ln V is 3.08 eV and dE/dP is −39.3 meV per GPa.", "The gap stays direct, so the least direct gap has nearly the same slope."]}, "run_times": {"this_property": ["r²SCAN relaxation in a fixed cell, 7 runs (20 atoms, 90 k-points): from 25 s (3 steps) to 44 s (5 steps) on 16 vCPUs, summing to 4.0 min.", "r²SCAN single point with band energies, 3 runs (20 atoms, bands at 32 k-points): from 12 s (20 k-points) to 14 s (24 k-points) on 16 vCPUs (AMD EPYC), summing to 39 s.", "Together these used 75 vCPU-minutes."]}}